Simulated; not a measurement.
{"material": "amorphous Si₀.₈In₀.₂O₁.₉ on Si", "family": "amorphous insulators on silicon, germanium and other cubic channels", "design": {"channel": "Si", "host": "Si", "guest": "In", "share": 0.2, "nitrogen": 0}, "what": "one cell of amorphous Si₀.₈In₀.₂O₁.₉", "formula": "In8O76Si32", "method": "Quenched from the melt with the learned potential PET-MAD, which also gave the vibrations, and relaxed with its cell in r²SCAN (our DFT code). The gap with vibrations is from one snapshot, so its difference from the gap at rest is noisy. A gap is at Γ. It passes over one filled level for every 20 anions, and up to as many empty ones that are spread over fewer than ten atoms. The optical permittivity is from r²SCAN in VASP.", "check_against_measurements": {"summary": "This method failed its check, against internal photoemission from one group on 12 channels and photoemission from seven groups on silicon. Between channels, a change in the insulator's conduction edge over the channel's valence edge was 0.68 eV off (root mean square), where 0.5 was allowed and predicting no change gives 0.70. A change of insulator was 0.69 eV off for electrons, against 0.64, and 0.87 for holes, against 0.92. Without silica, both were about twice as far off as predicting no change. Against internal photoemission, the conduction edges of insulators other than silica lay 0.5 eV too low on silicon, on average, and 0.5 eV too high on germanium. Barriers for holes were 0.7 eV too high on average, and Al₂O₃'s and HfO₂'s on silicon 0.9 to 2.3 eV too high. Nine of the alloy channels weren't compared, SiGe among them. The channel's gap, which the barrier for electrons subtracts, is unchecked, as are the density, the permittivity and the bonds.", "properties": {}}, "caveats": ["By our own rule, a cell is partly crystallised if its cations' strongest Bragg peak is over half a perfect crystal's. Glassy ones have 0.15 to 0.4 of it, and some lie between.", "The hybrid's gaps of these glasses can miss those of real films by about 2 eV either way. Silica's is 9.9 eV against a measured 8.9 (Afanas'ev and Stesmans, 2000)."], "quench_ps": 13.8, "partly_crystallised": false, "density_g_cm3": 2.902, "optical_permittivity_zz": 2.36, "gap_ev": {"r2scan": 3.594, "hse06": 4.735, "dielectric_dependent_pbe0": 7.299, "dielectric_dependent_pbe0_with_vibrations": 7.172}, "cations": {"In": {"anions_around": 4.625, "median_bond_angstrom": 2.096}, "Si": {"anions_around": 4.0, "median_bond_angstrom": 1.622}}, "largest_force_left_ev_angstrom": 0.052, "structure_from_learned_potential": {"lattice_angstrom": [[12.035, 0.0, 0.0], [0.0, 12.035, 0.0], [0.0, 0.0, 12.035]], "sites_fractional": [["O", 0.9086, 0.2162, 0.4486], ["Si", 0.9339, 0.3522, 0.2104], ["O", 0.13, 0.5261, 0.5597], ["Si", 0.28, 0.0999, 0.8648], ["Si", 0.0543, 0.9511, 0.2091], ["O", 0.6901, 0.5941, 0.3308], ["O", 0.8257, 0.3383, 0.2892], ["Si", 0.4901, 0.4938, 0.0598], ["In", 0.2805, 0.0919, 0.4741], ["O", 0.0044, 0.2724, 0.8919], ["O", 0.7052, 0.3018, 0.4741], ["O", 0.4657, 0.8992, 0.2044], ["O", 0.413, 0.6833, 0.8093], ["O", 0.5328, 0.5207, 0.1849], ["Si", 0.6983, 0.7962, 0.9654], ["O", 0.0222, 0.669, 0.4259], ["O", 0.5967, 0.7278, 0.203], ["Si", 0.6602, 0.0716, 0.2425], ["O", 0.678, 0.1177, 0.1176], ["O", 0.3214, 0.0219, 0.3261], ["O", 0.5356, 0.0805, 0.2965], ["Si", 0.4777, 0.6087, 0.5001], ["O", 0.6234, 0.7445, 0.8665], ["Si", 0.2851, 0.644, 0.8244], ["O", 0.0322, 0.0709, 0.281], ["O", 0.3965, 0.1068, 0.8037], ["Si", 0.7089, 0.6633, 0.4522], ["In", 0.5564, 0.1093, 0.7579], ["O", 0.2678, 0.3587, 0.6256], ["Si", 0.1802, 0.8795, 0.5801], ["O", 0.8963, 0.7171, 0.2504], ["In", 0.4239, 0.3259, 0.5779], ["Si", 0.2472, 0.467, 0.007], ["O", 0.0299, 0.8594, 0.8869], ["O", 0.5842, 0.5542, 0.7772], ["Si", 0.7241, 0.1439, 0.9923], ["O", 0.2044, 0.1827, 0.1953], ["O", 0.3655, 0.4462, 0.066], ["O", 0.5769, 0.263, 0.6592], ["O", 0.3134, 0.9116, 0.5794], ["Si", 0.1905, 0.4578, 0.6619], ["O", 0.6802, 0.9366, 0.2365], ["Si", 0.7958, 0.2471, 0.3861], ["O", 0.5314, 0.8904, 0.629], ["Si", 0.1109, 0.1908, 0.2907], ["O", 0.4111, 0.1627, 0.5432], ["Si", 0.0184, 0.7243, 0.3042], ["Si", 0.8583, 0.6767, 0.6392], ["O", 0.8247, 0.8083, 0.6581], ["O", 0.9271, 0.2882, 0.0941], ["O", 0.4724, 0.6271, 0.3642], ["O", 0.4718, 0.9019, 0.4238], ["Si", 0.7018, 0.403, 0.9938], ["Si", 0.4448, 0.9785, 0.313], ["O", 0.6949, 0.0307, 0.6805], ["O", 0.0686, 0.1288, 0.0349], ["O", 0.9581, 0.4869, 0.1956], ["O", 0.0414, 0.3024, 0.273], ["O", 0.7426, 0.1375, 0.3257], ["Si", 0.1498, 0.8722, 0.8242], ["O", 0.1453, 0.1841, 0.4194], ["O", 0.1124, 0.8956, 0.6957], ["O", 0.1525, 0.4818, 0.1005], ["O", 0.209, 0.3644, 0.9309], ["O", 0.7193, 0.4271, 0.6586], ["O", 0.6137, 0.8683, 0.0407], ["O", 0.7702, 0.7106, 0.0425], ["O", 0.1047, 0.6517, 0.2283], ["O", 0.9536, 0.9245, 0.1285], ["Si", 0.0817, 0.6498, 0.5438], ["Si", 0.7118, 0.5112, 0.7629], ["Si", 0.6974, 0.3045, 0.61], ["O", 0.7316, 0.276, 0.9786], ["O", 0.2607, 0.5828, 0.9409], ["O", 0.8585, 0.1146, 0.9787], ["O", 0.8035, 0.8661, 0.9168], ["O", 0.2861, 0.1173, 0.0006], ["O", 0.4382, 0.4887, 0.5339], ["In", 0.9337, 0.7927, 0.029], ["Si", 0.9614, 0.2002, 0.9976], ["Si", 0.531, 0.6466, 0.8597], ["Si", 0.5897, 0.8585, 0.1724], ["O", 0.2519, 0.5599, 0.7273], ["O", 0.8202, 0.629, 0.5191], ["O", 0.1015, 0.3955, 0.7452], ["O", 0.2254, 0.9749, 0.8594], ["O", 0.5664, 0.4023, 0.0008], ["O", 0.1311, 0.9792, 0.5032], ["O", 0.1722, 0.7504, 0.5479], ["O", 0.214, 0.7567, 0.827], ["O", 0.169, 0.9743, 0.1401], ["O", 0.6089, 0.623, 0.5325], ["O", 0.9939, 0.6334, 0.0395], ["Si", 0.126, 0.304, 0.8417], ["In", 0.899, 0.9063, 0.783], ["In", 0.9908, 0.071, 0.4625], ["Si", 0.4351, 0.8528, 0.5451], ["O", 0.9169, 0.0618, 0.7296], ["O", 0.5053, 0.6061, 0.9861], ["O", 0.6476, 0.0903, 0.8992], ["O", 0.747, 0.4613, 0.881], ["O", 0.4135, 0.7191, 0.5467], ["O", 0.192, 0.1891, 0.8109], ["O", 0.7046, 0.7946, 0.4335], ["Si", 0.5646, 0.6171, 0.2703], ["In", 0.8044, 0.599, 0.1732], ["O", 0.8376, 0.0199, 0.5332], ["O", 0.8005, 0.6096, 0.7386], ["In", 0.6924, 0.8958, 0.5667], ["Si", 0.8142, 0.0907, 0.6496], ["Si", 0.0568, 0.5666, 0.1359], ["Si", 0.1882, 0.0993, 0.0894], ["O", 0.7515, 0.4605, 0.1019], ["O", 0.9921, 0.67, 0.6441], ["O", 0.0621, 0.854, 0.3046], ["O", 0.7936, 0.2224, 0.6554]]}, "structure_after_r2scan": {"lattice_angstrom": [[12.035, -0.299, 0.27], [-0.299, 11.815, -0.032], [0.27, -0.032, 12.222]], "sites_fractional": [["O", 0.9113, 0.2202, 0.4479], ["Si", 0.9319, 0.3474, 0.2125], ["O", 0.1384, 0.5276, 0.5659], ["Si", 0.2804, 0.0949, 0.8626], ["Si", 0.0525, 0.9453, 0.2173], ["O", 0.6831, 0.6078, 0.3229], ["O", 0.8235, 0.3351, 0.2951], ["Si", 0.4867, 0.4908, 0.0618], ["In", 0.2784, 0.1151, 0.4702], ["O", 0.0087, 0.2669, 0.8971], ["O", 0.7083, 0.2927, 0.4863], ["O", 0.4534, 0.915, 0.1966], ["O", 0.421, 0.6886, 0.8112], ["O", 0.5266, 0.5204, 0.1844], ["Si", 0.6985, 0.7951, 0.9711], ["O", 0.038, 0.6454, 0.4165], ["O", 0.5647, 0.7354, 0.2143], ["Si", 0.6572, 0.0774, 0.2469], ["O", 0.68, 0.1347, 0.1274], ["O", 0.3141, 0.0305, 0.3292], ["O", 0.532, 0.0897, 0.3002], ["Si", 0.4823, 0.615, 0.5088], ["O", 0.6322, 0.7421, 0.8688], ["Si", 0.2927, 0.6396, 0.8162], ["O", 0.0327, 0.068, 0.2866], ["O", 0.3994, 0.1112, 0.8024], ["Si", 0.7173, 0.6832, 0.4368], ["In", 0.5631, 0.1013, 0.774], ["O", 0.2706, 0.3545, 0.6001], ["Si", 0.1807, 0.8866, 0.5768], ["O", 0.8937, 0.7011, 0.271], ["In", 0.4363, 0.3277, 0.5884], ["Si", 0.2463, 0.4657, 0.001], ["O", 0.0308, 0.8463, 0.8817], ["O", 0.5812, 0.5496, 0.779], ["Si", 0.7211, 0.1445, 0.9983], ["O", 0.2043, 0.1868, 0.1888], ["O", 0.3576, 0.4462, 0.066], ["O", 0.5797, 0.2523, 0.6711], ["O", 0.3139, 0.9182, 0.58], ["Si", 0.1996, 0.451, 0.6548], ["O", 0.6685, 0.941, 0.2307], ["Si", 0.7969, 0.2426, 0.3935], ["O", 0.5317, 0.9062, 0.6108], ["Si", 0.111, 0.1942, 0.2868], ["O", 0.419, 0.1708, 0.5302], ["Si", 0.0206, 0.7146, 0.3056], ["Si", 0.8555, 0.679, 0.6256], ["O", 0.8294, 0.8126, 0.649], ["O", 0.9219, 0.2821, 0.0981], ["O", 0.4668, 0.6035, 0.3759], ["O", 0.4594, 0.8985, 0.4111], ["Si", 0.6992, 0.4024, 0.9922], ["Si", 0.4353, 0.9862, 0.311], ["O", 0.7009, 0.0224, 0.6995], ["O", 0.0635, 0.1232, 0.0396], ["O", 0.9554, 0.484, 0.1955], ["O", 0.0404, 0.302, 0.2667], ["O", 0.7425, 0.1297, 0.335], ["Si", 0.1521, 0.861, 0.8161], ["O", 0.1446, 0.1965, 0.4127], ["O", 0.1116, 0.8925, 0.6946], ["O", 0.1421, 0.4814, 0.0856], ["O", 0.2161, 0.3588, 0.9244], ["O", 0.7205, 0.4254, 0.6636], ["O", 0.6069, 0.8632, 0.0413], ["O", 0.7628, 0.7141, 0.0533], ["O", 0.1033, 0.658, 0.2127], ["O", 0.9514, 0.9141, 0.1421], ["Si", 0.0859, 0.6455, 0.5367], ["Si", 0.7095, 0.5128, 0.7645], ["Si", 0.7015, 0.2983, 0.6196], ["O", 0.7322, 0.2765, 0.9647], ["O", 0.2636, 0.5826, 0.934], ["O", 0.8527, 0.1098, 0.9832], ["O", 0.809, 0.8658, 0.92], ["O", 0.2814, 0.116, 0.9953], ["O", 0.4644, 0.4959, 0.5661], ["In", 0.9321, 0.7965, 0.0262], ["Si", 0.9602, 0.1946, 0.0026], ["Si", 0.5329, 0.6453, 0.861], ["Si", 0.5736, 0.8636, 0.1707], ["O", 0.2718, 0.5459, 0.7237], ["O", 0.8171, 0.635, 0.5063], ["O", 0.1121, 0.3828, 0.7415], ["O", 0.2309, 0.9635, 0.8562], ["O", 0.563, 0.3968, 0.0062], ["O", 0.1332, 0.9919, 0.5105], ["O", 0.1695, 0.7579, 0.5355], ["O", 0.2144, 0.7451, 0.8066], ["O", 0.166, 0.9722, 0.1413], ["O", 0.6111, 0.6605, 0.5223], ["O", 0.9777, 0.6313, 0.0435], ["Si", 0.1311, 0.2957, 0.8402], ["In", 0.9053, 0.8992, 0.7789], ["In", 0.9945, 0.0787, 0.4673], ["Si", 0.4314, 0.8599, 0.5373], ["O", 0.9214, 0.064, 0.7402], ["O", 0.5042, 0.6029, 0.9856], ["O", 0.6386, 0.0802, 0.9177], ["O", 0.7426, 0.4731, 0.8833], ["O", 0.4094, 0.7222, 0.5478], ["O", 0.1923, 0.1785, 0.8089], ["O", 0.7324, 0.8173, 0.4224], ["Si", 0.5538, 0.6161, 0.2743], ["In", 0.806, 0.5955, 0.1716], ["O", 0.843, 0.0265, 0.5469], ["O", 0.7968, 0.6153, 0.7299], ["In", 0.6977, 0.9015, 0.5644], ["Si", 0.8197, 0.0909, 0.666], ["Si", 0.051, 0.5666, 0.1282], ["Si", 0.1837, 0.0986, 0.0877], ["O", 0.7496, 0.4545, 0.1005], ["O", 0.988, 0.6672, 0.6295], ["O", 0.0613, 0.8496, 0.3123], ["O", 0.798, 0.2239, 0.6669]]}, "run_times": ["r²SCAN and HSE06 on the channel's crystal in our DFT code (8 atoms): 26 s on 16 vCPUs (Intel Xeon).", "melt, quench and vibrations of the glass with PET-MAD, 6 runs (116 atoms): 4,463 to 4,695 s each on 4 vCPUs (AMD EPYC).", "r²SCAN relaxation of the glass in our DFT code, 6 runs (116 atoms): 132 to 743 s each on 16 vCPUs (AMD EPYC, Intel Xeon).", "levels of the glass in our DFT code, once with HSE06 and twice with dielectric-dependent PBE0, 6 runs (116 atoms): 223 to 407 s each on 16 vCPUs (AMD EPYC).", "melt and quench of the insulator on the channel with PET-MAD, 10 runs (220 atoms): 550 to 1,349 s each on 16 vCPUs (AMD EPYC, Intel Xeon).", "r²SCAN relaxation of the stack in our DFT code, 10 runs (220 atoms): 84 to 249 s each on 16 vCPUs (AMD EPYC, Intel Xeon)."]}